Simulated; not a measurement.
{"material": "amorphous Al₇₄Si₂₆ oxynitride with 11% N", "nominal_atomic_percent": {"Al": 29.08, "N": 6.68, "O": 54.03, "Si": 10.22}, "how_its_cells_were_made": "The learned potential PET-MAD-S 1.6 cooled 6 melts of about 98 atoms (starting temperature 3700 to 4000 K) at 81 to 88 K/ps, with its pressure corrected to DFT's, to 45% of their starting temperature, and then to 300 K in a few ps. VASP, in r²SCAN+rVV10 without spin, then relaxed each glass's atoms and volume at 0 K. Springs kept the hot anions from pairing. So fast a quench leaves more disorder than a real glass has, and the composition may really crystallise or unmix.", "cell": "Number 2 of 6. One cell's values scatter about the glass's.", "atoms_in_the_cell": {"Al": 28, "N": 6, "O": 53, "Si": 10}, "structure": {"method": "A learned potential's quench, last relaxed in r²SCAN+rVV10 by our DFT code.", "cubic_cell_side_angstrom": 10.327, "positions_angstrom": {"Al": [[1.08, 6.35, 6.38], [5.07, 8.99, 7.23], [10.09, 4.47, 4.19], [4.96, 0.84, 8.82], [1.16, 0.77, 1.25], [9.21, 7.26, 8.03], [5.96, 0.34, 1.89], [2.08, 2.46, 3.21], [7.3, 2.01, 3.74], [3.69, 1.19, 5.96], [7.97, 2.02, 8.82], [2.07, 5.66, 3.28], [8.49, 8.68, 1.1], [8.66, 3.57, 6.28], [2.22, 8.88, 10.23], [3.78, 8.44, 3.7], [5.56, 8.62, 10.07], [9.69, 6.09, 1.51], [7.76, 5.78, 3.96], [0.99, 8.43, 2.71], [1.65, 0.21, 4.44], [4.9, 5.26, 10.06], [9.97, 4.67, 8.94], [2.94, 3.49, 8.18], [5.77, 10.12, 4.41], [5.8, 2.46, 6.43], [1.0, 3.76, 0.94], [6.05, 3.86, 1.87]], "N": [[6.01, 8.99, 5.72], [1.71, 4.45, 9.56], [6.26, 4.89, 3.36], [2.54, 2.18, 1.44], [9.34, 0.05, 0.96], [2.3, 1.92, 4.98]], "O": [[1.85, 9.44, 1.58], [9.15, 5.31, 2.95], [6.63, 4.76, 0.36], [8.41, 5.93, 9.01], [7.79, 7.45, 4.32], [1.47, 2.7, 7.5], [9.94, 7.83, 1.91], [0.32, 8.06, 6.71], [9.1, 0.73, 8.53], [1.11, 10.21, 9.67], [0.92, 5.76, 4.72], [5.1, 5.26, 5.84], [5.95, 9.61, 8.68], [4.03, 0.16, 7.37], [2.62, 5.67, 6.78], [10.15, 3.0, 5.44], [5.05, 1.04, 0.43], [6.73, 9.25, 0.97], [4.6, 3.73, 0.78], [1.33, 5.74, 1.54], [0.6, 0.45, 6.09], [8.63, 9.54, 5.71], [3.63, 6.15, 0.48], [1.04, 3.87, 3.01], [5.25, 1.33, 5.13], [4.44, 7.4, 7.49], [4.1, 2.79, 6.81], [4.81, 9.71, 2.93], [0.11, 2.23, 0.74], [0.98, 1.01, 3.04], [0.53, 9.1, 4.29], [2.35, 7.45, 3.21], [3.13, 9.68, 4.85], [7.35, 2.64, 5.52], [8.04, 6.89, 1.06], [8.84, 3.43, 8.04], [7.86, 7.46, 7.0], [3.65, 2.17, 9.23], [7.79, 2.2, 0.22], [4.75, 7.07, 4.02], [7.14, 0.27, 3.41], [1.52, 7.34, 9.77], [10.31, 5.81, 7.62], [9.25, 8.52, 9.42], [9.74, 4.69, 0.4], [3.52, 4.76, 3.64], [8.7, 2.36, 2.74], [5.97, 6.89, 9.77], [6.03, 2.21, 2.49], [8.66, 4.96, 5.29], [6.34, 1.93, 8.07], [4.4, 4.85, 8.39], [3.89, 9.01, 10.1]], "Si": [[4.2, 5.89, 7.08], [4.9, 5.49, 4.18], [7.34, 6.11, 10.17], [3.91, 2.27, 0.51], [9.78, 10.08, 9.6], [2.12, 5.95, 0.01], [1.04, 2.12, 6.1], [10.18, 9.31, 5.77], [7.5, 8.29, 5.68], [8.95, 1.73, 1.26]]}}, "density": {"method": "The volume that VASP's r²SCAN+rVV10 gave after the learned potential's quench.", "known_error": "It was 4% from the measured density (root mean square) in 45 oxide glasses and dense films.", "g_per_cm3": 2.97}, "thermal_conductivity": {"method": "Calculated by the harmonic theory of Allen and Feldman, in r²SCAN+rVV10 without spin, by our plane-wave PAW DFT code. That relaxed the cell's atoms again at its volume, to 0.003 eV/Å, and found its force constants by perturbation theory, at 500 eV and Γ. They were interpolated to 4×4×4 wavevectors, with the long-ranged forces of the Born charges. A mode's diffusivity sums its couplings to the others by the heat flux, and we gave that sum's delta function a Gaussian's standard deviation of 1.6 meV, which is four spacings of the lower half of the modes. The modes have Bose–Einstein statistics, and the structure is frozen at every temperature. Anharmonicity, the long free paths of sound waves, any electrons' heat and a film's interfaces are left out.", "known_error": "It usually reads low, and it failed its check on films. For about 55 bulk oxide glasses at room temperature, it gave a median 0.8 of the measured value, and 0.65 to 1.1 for eight in ten. About a quarter of those were measured as diffusivities, which we multiplied by our own heat capacities. For 19 oxide and nitride films the median was 0.8 too, but that range was 0.5 to 1.6, and it predicted the changes between one laboratory's films no better than assuming none. In–Zn and In–Ga–Zn oxides read 0.45 to 0.75, and no oxide of Hf or Zr could be checked. Other temperatures are nearly unchecked, and the cold values can be much lower still, as Si₃N₄'s was at 100 K.", "at_300_k_w_per_m_k": 1.25, "along_x_y_and_z_at_300_k_w_per_m_k": [1.3, 1.3, 1.16], "by_temperature_w_per_m_k": {"100 K": 0.502, "150 K": 0.777, "200 K": 0.985, "250 K": 1.14, "300 K": 1.25, "400 K": 1.4, "500 K": 1.49, "600 K": 1.54}}, "dielectric_response": {"method": "Perturbation theory in r²SCAN+rVV10 by our DFT code, on a shifted 2×2×2 mesh, with the ions' part from the harmonic modes at Γ. One soft mode can dominate that part in a cell.", "known_error": "These weren't themselves checked against measurements. In 356 oxide cells both constants were a median 2% above those of a method in VASP, whose static constant erred by about 25% against measured oxides. That one was 1.6 to 1.8 times too high for five of nine films with much La or Zr, and only 0.4 to 0.6 of the four highest measured constants, those of Nb₂O₅, SrTa₂O₆, LaLuO₃ and a bismuth borate.", "electronic_dielectric_constant": 2.82, "static_dielectric_constant": 7.65, "mean_born_charges_e": {"Al": 2.77, "N": -2.08, "O": -1.81, "Si": 3.08}}, "run_times": ["r²SCAN+rVV10 relaxation, perturbation theory with a field and Allen–Feldman sums in our DFT code (97 atoms): 323 s on 16 vCPUs (AMD EPYC)."]}